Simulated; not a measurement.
{"formula": "Ag4HfTe4", "space_group": "I-42m", "property": "orbital make-up of the electronic states", "method": {"name": "r²SCAN+rVV10, with Löwdin's projections of the states", "program": "our DFT code", "known_error": "In our tests on 61 crystals, our DFT code and VASP agreed within 0.05 eV on a centre and 1 point on a share nine times in ten, but another choice of orbitals often changes a share by 10 to 60% of itself, and typically moves a centre by 0.1 eV, or by 0.3 for an early metal's d and 0.7 for a metal's p."}, "notes": ["Our DFT code projects the states on free atoms' orbitals, made orthogonal by Löwdin's method, and our own script averages over energy, so counts and shares are approximate.", "A shell's centre is the mean energy of the middle 80% of its filled states, over all its element's atoms, and its marks are the means around their 10% and 90% points. Its count includes its share of the bonds, so a formally empty shell has one too.", "Energies are from the valence-band top, and states are counted down to −12 eV, or −17 for Hf 5d, Te 5s and Te 5p. A shell may have gaps between its marks, so its centre is a mean and needn't be a level. Weight in a distant band can pull a mark far out, and the centre too.", "The shares of the highest filled and the lowest empty state are means over any states that are degenerate with them. Those within 0.3 eV can differ, since a flatter band nearby can outweigh that state.", "The rest of the states lies in shells that aren't named, such as most elements' outer s, or in no orbital, as between the atoms. At the lowest empty state it is so large that the named shells are a poor description. Most metals' empty p shells aren't projected on, so their neighbours' counts and shares take in part of that weight.", "These states are calculated without spin–orbit coupling, which would split Hf 5d and Te 5p.", "The remaining notes are on the crystal's structure and ground state.", "r²SCAN+rVV10 puts Cu's and Ag's filled d levels too high, so such a compound's gap is typically 0.6 to 1.1 eV too narrow, and can close.", "With spin–orbit coupling a gap in r²SCAN+rVV10 is usually too narrow, so it needn't be nearer the real one than the gap without."], "values": {"filled_shells": {"Ag 4d": {"electrons_per_atom": 9.9, "centre_eV": -4.01, "lower_mark_eV": -4.7, "upper_mark_eV": -2.4}, "Hf 5d": {"electrons_per_atom": 3.1, "centre_eV": -2.36, "lower_mark_eV": null, "upper_mark_eV": -0.6}, "Te 5s": {"electrons_per_atom": 1.8, "centre_eV": -11.14, "lower_mark_eV": -11.5, "upper_mark_eV": -7.8}, "Te 5p": {"electrons_per_atom": 4.6, "centre_eV": -2.55, "lower_mark_eV": -4.8, "upper_mark_eV": -0.5}}, "shares_within_0.3_eV_of_the_valence_band_top_percent": {"Te 5p": 68, "Ag 4d": 19, "Hf 5d": 9, "the rest": 4}, "shares_within_0.3_eV_of_the_conduction_band_bottom_percent": {"Hf 5d": 50, "Te 5p": 13, "Te 5s": 6, "Ag 4d": 2, "the rest": 28}, "shares_of_the_highest_filled_state_percent": {"Te 5p": 79, "Ag 4d": 17, "the rest": 3}, "shares_of_the_lowest_empty_state_percent": {"Hf 5d": 30, "Te 5s": 16, "Te 5p": 9, "Ag 4d": 2, "the rest": 44}}, "structure": {"cell": {"a": 6.438, "c": 12.875}, "sites": [["Ag", "4c", 0, 0.5, 0], ["Ag", "4e", 0, 0, 0.2443], ["Hf", "2a", 0, 0, 0], ["Te", "8i", 0.2494, 0.2494, 0.1236]], "relaxed_in": "r²SCAN+rVV10", "starting_structure": "a calculated one from the Alexandria database"}, "ground_state": {"method": "r²SCAN+rVV10", "program": "our DFT code", "energy_above_hull_meV_per_atom": 60, "magnetic_order": "none"}, "notes_on_the_results": {"notes": ["Part of Hf 5d lies far down, among the s bands, which pull its lower mark down to −7.2 eV, so that isn't given as a value."]}, "run_times": {"this_property": ["Our DFT code, r²SCAN+rVV10 single point with density of states (9 atoms, 5×5×5 k-mesh, 10×10×10 k-mesh for the density of states): 37 s on 16 vCPUs (AMD EPYC)."]}}